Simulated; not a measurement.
{"formula": "CuGe2SiP4", "space_group": "I-42m", "property": "plasma frequency and Fermi velocity", "method": {"name": "r²SCAN", "program": "The DFT code and BoltzTraP2 26.3.1", "known_error": "In our tests on 28 metals, its plasma frequencies missed the measured ones by 13% in the median and were mostly too high, most of all in the magnets Fe and FeSn, at 1.7 and 2.6 times the measured."}, "notes": ["BoltzTraP2 interpolated the bands from 851 irreducible k-points. The sums over the Fermi surface are at 300 K, without spin–orbit coupling. The plasma frequency is Drude's, unscreened. All electrons are taken to have one mean free path λ, which isn't calculated. Correlations that make electrons heavier are left out."], "values": {"plasma_frequency_eV": 3.78, "rms_fermi_velocity_1e5_m_per_s": 5.42, "resistivity_times_mean_free_path_1e-16_ohm_m2": 19.5, "lowest_plasma_frequency_eV": 3.24, "highest_plasma_frequency_eV": 4.02, "resistivity_times_mean_free_path_along_best_axis_1e-16_ohm_m2": 17.3, "resistivity_times_mean_free_path_along_worst_axis_1e-16_ohm_m2": 26.2}, "structure": {"cell": {"a": 5.39, "c": 10.53}, "sites": [["Cu", "2a", 0, 0, 0], ["Ge", "4d", 0, 0.5, 0.25], ["Si", "2b", 0, 0, 0.5], ["P", "8i", 0.25, 0.25, 0.3848]], "relaxed_in": "r²SCAN", "starting_structure": "a calculated one from the Alexandria database"}, "ground_state": {"method": "r²SCAN", "program": "dft", "energy_above_hull_meV_per_atom": 68, "magnetic_order": "none"}, "notes_on_the_results": {"notes": ["The plasma frequency is 4.02 eV in the ab plane and 3.24 along c, with a root mean square of 3.78. On their own k-mesh, these sums have 0.36 states per eV and atom at the Fermi level.", "The resistivity times λ is 17.3 × 10⁻¹⁶ Ω m² in the ab plane and 26.2 along c, with a harmonic mean of 19.5."]}, "run_times": {"this_property": ["r²SCAN single point with band energies, 2 runs (8 atoms, 288 k-points): 14 s (bands at 50 k-points) and 24 s (bands at 153 k-points) on 4 vCPUs (AMD EPYC).", "r²SCAN single point with band energies, 5 runs (8 atoms, 288 k-points): from 13 s (bands at 301 k-points) to 19 s (bands at 320 k-points) on 16 vCPUs (AMD EPYC), summing to 82 s.", "BoltzTraP2, band interpolation and Boltzmann transport, 4 runs (8 atoms, 5 bands): from 8 s (50 irreducible k-points) to 15 s (851 irreducible k-points) on 4 vCPUs (Intel Xeon), summing to 40 s.", "Together these used 27 vCPU-minutes."]}}